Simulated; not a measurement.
{"formula": "Cs2VTe2Se", "space_group": "C2/m", "property": "effective masses", "method": {"name": "r²SCAN+rVV10 without spin–orbit coupling or phonons, as the bare bands' conductivity masses, averaged over each edge's carriers at 300 K", "program": "The DFT code and BoltzTraP2 26.3.1"}, "notes": ["A carrier's mass is the harmonic mean over directions.", "The distance to the next band is the least at one k-point, among the states within 0.1 eV of the edge.", "The masses are averaged over magnetic domains.", "The moments are held in their order, which a real crystal may have lost at 300 K. Another order, even of nearly the same energy, can halve or double a heavy mass.", "Values are capped at 50 mₑ. A heavier mass is only rough, and the interpolation's noise can make it far too light.", "The remaining notes are on the crystal's structure and ground state.", "Without a U, the gap in r²SCAN+rVV10 of a compound with moments on an open d shell can be several times too narrow.", "r²SCAN+rVV10 can choose the wrong magnetic order, or give one to a crystal that really has none."], "caution": "Some of these results are doubtful; see the notes after them.", "structure": {"cell": {"a": 14.881, "b": 7.696, "c": 10.799, "beta": 126.4}, "sites": [["Cs", "4i", 0.0844, 0, 0.3458], ["Cs", "4i", 0.2773, 0, 0.1732], ["V", "4i", 0.4037, 0, 0.846], ["Te", "4i", 0.2083, 0, 0.7688], ["Te", "4i", 0.4047, 0, 0.6156], ["Se", "4g", 0, 0.2536, 0]], "relaxed_in": "r²SCAN+rVV10", "starting_structure": "a calculated one from the Open Quantum Materials Database"}, "values": {"electron_mass_mₑ": 3.2, "electron_masses_by_direction_mₑ": {"at 25° from the normal to the bc plane": 1.7, "at 25° from c": 4.3, "along b": 8.4}, "electron_density_of_states_mass_mₑ": 2.7, "effective_density_of_conduction_states_at_300_K_per_cm3": 1.1e+20, "distance_to_the_next_conduction_band_of_its_spin_eV": 0.03, "hole_mass_mₑ": 8.3, "hole_masses_by_direction_mₑ": {"along b": 3.2, "at 2° from c": 24, "at 2° from the normal to the bc plane": "over 50"}, "hole_density_of_states_mass_mₑ": 8.6, "effective_density_of_valence_states_at_300_K_per_cm3": 6.4e+20, "distance_to_the_next_valence_band_of_its_spin_eV": 0.0}, "ground_state": {"method": "r²SCAN+rVV10", "program": "dft", "energy_above_hull_meV_per_atom": 37, "magnetic_order": "antiferromagnetic"}, "notes_on_the_results": {"notes": ["Holes: 3.21 mₑ along b, 23.7 at 2° from c and 100 at 2° from the normal to the bc plane, with a harmonic mean of 8.26. Their density-of-states mass, with all bands and valleys, is 8.64 mₑ. At the edge's own wavevector, the next band of its spin lies 0.14 eV lower. Among the states within 0.1 eV of the edge, that vertical distance falls to zero.", "The gap of these bands, 0.80 eV, is well under HSE06's, 1.76, but HSE06 can overstate the gaps of such compounds, so either may be the nearer.", "The magnetic cell is twice as large as the crystal's primitive cell. That folds the bands, so the next band can be the same one, brought from another wavevector."], "on_the_method": {"known_error": "We have no test on magnets or on bands as narrow as its electrons' and holes', whose masses depend strongly on the functional, and whose real carriers often hop as small polarons."}}, "run_times": {"this_property": ["r²SCAN+rVV10 single point with band energies, 5 runs (24 atoms, 54 k-points, spin-polarised): from 2.6 min (bands at 37 k-points) to 18 min (bands at 116 k-points) on 16 vCPUs (AMD EPYC), summing to 55 min.", "BoltzTraP2, band interpolation and Boltzmann transport (24 atoms, 16 bands, 386 irreducible k-points): 5 s on 4 vCPUs (AMD EPYC).", "Together these used 15 vCPU-hours."]}}